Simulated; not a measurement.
{"material": "amorphous SiO₂/largely crystalline HfO₂ with an oxide layer of 50% Ho and 50% W", "family": "dipole layers between amorphous silica and largely crystalline hafnia", "design": {"dopant": "W", "codopant": "Ho", "share": 50}, "added_cations_1e14_per_cm2": {"Ho": 3.63, "W": 3.63}, "method": "Learned potentials made this structure. NEP89 quenched the two films, and PET-MAD relaxed them, and then, with every mass set to 25 u, melted the middle of the stack at 5000 K, held it at 3200 K for 4.5 ps, cooled it to 1400 K in 9 ps and then to 100 K, and relaxed it. r²SCAN in our DFT code at 500 eV (PAW, Γ point, dipole correction) then relaxed it for up to 12 steps, towards 0.12 eV/Å. Atoms tagged 0 stayed where the potentials put them, and those tagged 2 moved as one body. The undoped stacks' and crystalline oxides' values were calculated beforehand in our DFT code, with the same PAW files. A threshold shift is the vacuum step of a blank, which is the same stack with a layer of HfO₂, less this stack's. The learned potential is poor for open 4f shells, so it melted Y in place of Ho, and only the DFT relaxation tells the two apart. There Ho is trivalent, with its 4f electrons held in the core, so their levels are left out of the gap.", "check_against_measurements": "This method missed its check: for six elements, differences between mean shifts were 0.32 V off, where 0.25 was allowed and predicting no change gives 0.44. That supports a large change's direction, and not its size. The other quantities are unchecked. No measured shift was compared for Ho. No measured shift was compared for W.", "limits": "There is no silicon channel, gate metal or fixed charge, and the layer was put at the interface by hand. The potentials have no explicit long-range electrostatics. PET-MAD's energies favour large dipoles more than r²SCAN's do, so it probably exaggerates differences between layers. The slab's free faces can set its gap. The melt's height is fixed by an assumed volume for each oxide, which the added thickness mostly repeats.", "note": "This is one small glass. Its step scatters from glass to glass by 0.6 to 1.2 V, depending on the layer, so only the mean of many is a prediction. A state's shares are as our DFT code divides it among the atoms, and another division would give other shares.", "caution": "Some of these results are doubtful; see the notes after them.", "zero_of_the_shifts": "The blank only adds HfO₂ to HfO₂, which should shift nothing, yet its vacuum step lies 0.26 ± 0.05 V from that of the stack with no layer, for an unknown cause. So the zero of these shifts is unsure by about that much, and those from the blank were mostly more negative than the measured ones. This layer's mean shift is negative from the blank and positive from the stack with no layer, so the calculation doesn't show which way it moves a threshold.", "threshold_shift_of_all_cells_V": {"mean": -0.226, "standard_error": 0.082, "cells": 126, "mean_from_the_stack_with_no_layer": 0.037}, "r2SCAN": {"vacuum_step_hafnia_less_silica_eV": -1.802, "slab_gap_eV": 3.047, "highest_filled_state_shares": {"Si": 0.01, "O": 0.95, "Hf": 0.03, "Ho": 0.01, "W": 0.0}, "lowest_empty_state_shares": {"Si": 0.02, "O": 0.39, "Hf": 0.01, "Ho": 0.02, "W": 0.57}, "threshold_shift_V": 0.108, "largest_force_left_eV_per_angstrom": 0.376, "dopants": {"Ho": {"effective_coordination_number": 5.77, "oxygen_bond_angstrom": 2.276, "share_of_its_oxygens_on_Si": 0.33, "share_of_its_oxygens_on_Hf": 0.33}, "W": {"effective_coordination_number": 4.51, "oxygen_bond_angstrom": 1.841, "share_of_its_oxygens_on_Si": 0.33, "share_of_its_oxygens_on_Hf": 0.38}}, "Si_O_Si_bridges": 42, "oxygens_on_one_Si": 13, "O_O_bonds": 0}, "structure_from_the_learned_potentials": {"cell_angstrom": [10.5, 10.5, 30.0], "elements": "Si O O O O O Si O O O O O Si Si O Si O O O Si O O O Si O Si Si Si O O Si Si O Si Si Si O O O Si Si O Si O O Si O O O O O Si O Si O O O O Si O Si O Si O O O O O O O O O O O O O O O Hf Hf O O O O O Hf Hf Hf Hf O O O O O O O Hf O Hf Hf O Hf O Hf Hf O O O O O Hf O O O O O O Hf O O O Hf O O Hf Hf O Hf O O Hf O Hf Hf O Hf O O O O O O Hf Hf Ho O O O Ho O O W O O W O O Ho O O Ho O W W O O O O O O", "tags": "11011111001111111000010010000111011000100000100000101010101000101110011111122212122121211121221121222221222111211212211212111112221221221112221111111111111111111111111111", "positions_angstrom": [[9.909, 1.34, 11.69], [2.602, 6.702, 13.572], [5.498, 1.942, 7.77], [4.656, 0.824, 15.668], [5.109, 8.939, 11.578], [3.753, 7.854, 9.742], [2.536, 6.846, 9.418], [6.282, 8.763, 20.957], [8.62, 5.064, 6.671], [3.021, 6.167, 7.977], [2.965, 2.932, 11.766], [5.822, 6.402, 10.712], [5.216, 7.869, 10.379], [7.144, 2.944, 12.123], [8.067, 5.776, 17.235], [7.942, 7.444, 13.297], [7.438, 4.301, 11.266], [2.45, 4.68, 5.768], [6.457, 4.384, 7.999], [3.416, 8.642, 6.232], [3.221, 0.674, 7.41], [8.092, 5.895, 9.298], [1.993, 8.897, 7.028], [6.089, 3.212, 6.948], [0.626, 7.548, 12.131], [8.752, 9.887, 7.293], [2.376, 6.126, 6.462], [6.188, 8.374, 7.782], [5.011, 3.895, 5.945], [3.912, 1.471, 9.883], [1.696, 6.279, 12.313], [4.163, 1.874, 11.462], [9.232, 0.253, 5.993], [7.372, 5.82, 10.759], [0.111, 8.919, 12.902], [0.744, 7.982, 7.554], [3.233, 3.182, 7.763], [9.786, 8.64, 7.465], [1.125, 7.592, 9.083], [7.53, 5.58, 7.786], [8.826, 3.444, 6.572], [0.48, 1.343, 7.611], [0.002, 1.269, 6.051], [3.533, 9.895, 5.201], [2.335, 6.039, 10.803], [3.462, 3.5, 6.164], [7.404, 2.807, 6.1], [4.726, 8.61, 7.165], [8.807, 0.345, 8.612], [3.287, 2.171, 5.257], [9.237, 8.35, 13.665], [3.953, 1.818, 8.312], [10.346, 1.72, 10.165], [2.821, 0.724, 5.804], [2.295, 2.78, 14.253], [9.991, 2.781, 5.644], [5.699, 2.386, 11.563], [9.069, 2.975, 8.114], [5.148, 3.115, 17.765], [6.768, 6.92, 7.364], [9.789, 1.638, 8.671], [0.836, 6.633, 6.624], [1.724, 3.228, 12.822], [7.237, 9.408, 7.119], [4.023, 0.617, 12.564], [0.473, 2.165, 12.598], [3.259, 9.449, 17.082], [3.229, 7.18, 5.55], [1.272, 0.677, 5.29], [8.101, 6.841, 11.806], [8.369, 1.853, 11.86], [6.232, 8.594, 9.361], [1.072, 9.073, 20.986], [1.162, 7.548, 19.05], [8.953, 1.858, 21.075], [10.08, 5.447, 24.75], [2.022, 5.453, 24.789], [7.59, 3.705, 22.981], [2.48, 2.083, 19.375], [0.874, 0.198, 24.37], [7.178, 0.102, 19.615], [10.117, 3.697, 22.792], [2.024, 8.946, 24.789], [8.988, 3.735, 19.198], [4.824, 5.459, 24.731], [10.434, 0.318, 20.62], [3.455, 8.952, 23.254], [10.435, 3.791, 20.625], [2.417, 5.633, 18.916], [6.081, 9.465, 17.444], [4.826, 1.958, 24.732], [3.716, 7.246, 19.159], [10.116, 7.199, 22.793], [4.865, 7.204, 22.772], [1.022, 5.563, 20.572], [6.246, 2.062, 20.811], [8.708, 5.455, 23.277], [3.754, 8.916, 21.167], [8.707, 1.955, 23.276], [0.875, 7.2, 24.371], [7.593, 7.207, 22.981], [6.115, 0.207, 24.364], [4.824, 8.956, 24.728], [2.571, 9.003, 19.53], [0.876, 3.698, 24.371], [2.336, 0.199, 22.971], [4.864, 3.702, 22.776], [0.984, 2.025, 20.909], [8.986, 9.008, 17.787], [3.732, 5.419, 21.093], [6.117, 3.706, 24.364], [4.248, 10.447, 19.251], [9.027, 9.0, 20.936], [7.264, 5.457, 24.794], [3.681, 2.129, 20.993], [2.339, 3.702, 22.974], [10.08, 8.955, 24.748], [7.685, 8.684, 19.312], [6.312, 5.382, 20.971], [2.026, 1.948, 24.789], [0.488, 8.922, 16.382], [6.117, 7.206, 24.361], [6.511, 7.045, 19.112], [1.559, 0.268, 19.158], [5.082, 7.107, 20.659], [7.733, 5.398, 19.501], [7.066, 3.278, 13.678], [3.456, 1.951, 23.257], [7.267, 1.958, 24.799], [7.589, 0.208, 22.982], [5.055, 3.805, 20.691], [7.264, 8.958, 24.795], [3.455, 5.454, 23.256], [5.49, 0.108, 20.814], [2.336, 7.202, 22.969], [8.707, 8.957, 23.275], [9.561, 0.875, 18.635], [8.713, 0.52, 15.898], [1.93, 6.237, 17.067], [4.863, 0.205, 22.775], [10.084, 1.949, 24.745], [10.115, 0.195, 22.79], [10.454, 7.312, 20.747], [7.719, 2.03, 19.354], [6.714, 2.023, 15.359], [3.837, 1.932, 17.787], [4.061, 9.135, 14.435], [1.283, 9.429, 13.917], [2.462, 0.783, 14.749], [1.148, 4.745, 12.63], [8.491, 3.339, 15.942], [9.989, 0.005, 16.959], [10.113, 10.228, 12.009], [10.096, 5.62, 15.557], [8.443, 5.071, 15.649], [6.208, 1.665, 17.752], [6.434, 0.404, 13.734], [10.254, 7.135, 17.348], [7.72, 6.156, 14.312], [8.998, 5.399, 21.181], [2.372, 7.837, 15.344], [9.096, 6.97, 19.268], [4.709, 0.045, 17.323], [5.286, 9.665, 13.258], [0.907, 0.967, 16.39], [5.494, 3.671, 16.32], [6.574, 8.302, 13.532], [4.035, 4.064, 18.818], [6.413, 3.757, 18.922], [1.398, 3.711, 19.009]]}, "structure_after_r2SCAN": {"cell_angstrom": [10.5, 10.5, 30.0], "elements": "Si O O O O O Si O O O O O Si Si O Si O O O Si O O O Si O Si Si Si O O Si Si O Si Si Si O O O Si Si O Si O O Si O O O O O Si O Si O O O O Si O Si O Si O O O O O O O O O O O O O O O Hf Hf O O O O O Hf Hf Hf Hf O O O O O O O Hf O Hf Hf O Hf O Hf Hf O O O O O Hf O O O O O O Hf O O O Hf O O Hf Hf O Hf O O Hf O Hf Hf O Hf O O O O O O Hf Hf Ho O O O Ho O O W O O W O O Ho O O Ho O W W O O O O O O", "tags": "11011111001111111000010010000111011000100000100000101010101000101110011111122212122121211121221121222221222111211212211212111112221221221112221111111111111111111111111111", "positions_angstrom": [[9.881, 1.338, 11.696], [2.397, 6.671, 13.481], [5.498, 1.942, 7.77], [4.427, 0.795, 15.361], [5.025, 8.961, 11.538], [3.694, 7.864, 9.736], [2.504, 6.834, 9.4], [5.965, 8.834, 20.539], [8.62, 5.064, 6.671], [3.021, 6.167, 7.977], [2.955, 3.022, 11.732], [5.757, 6.401, 10.664], [5.16, 7.878, 10.351], [7.197, 3.094, 12.218], [7.68, 5.715, 16.851], [7.841, 7.463, 13.255], [7.441, 4.419, 11.338], [2.45, 4.68, 5.768], [6.457, 4.384, 7.999], [3.416, 8.642, 6.232], [3.221, 0.674, 7.41], [8.088, 5.9, 9.294], [1.993, 8.897, 7.028], [6.089, 3.212, 6.948], [0.471, 7.523, 11.979], [8.752, 9.887, 7.293], [2.376, 6.126, 6.462], [6.188, 8.374, 7.782], [5.011, 3.895, 5.945], [4.017, 1.566, 9.906], [1.533, 6.254, 12.208], [4.177, 1.978, 11.492], [9.232, 0.253, 5.993], [7.334, 5.905, 10.732], [-0.015, 8.884, 12.78], [0.744, 7.982, 7.554], [3.233, 3.182, 7.763], [9.786, 8.64, 7.465], [1.102, 7.591, 9.08], [7.53, 5.58, 7.786], [8.826, 3.444, 6.572], [0.48, 1.343, 7.611], [0.002, 1.269, 6.051], [3.533, 9.895, 5.201], [2.274, 5.999, 10.755], [3.462, 3.5, 6.164], [7.404, 2.807, 6.1], [4.726, 8.61, 7.165], [8.807, 0.345, 8.612], [3.287, 2.171, 5.257], [9.179, 8.309, 13.644], [3.953, 1.818, 8.312], [10.3, 1.755, 10.181], [2.821, 0.724, 5.804], [2.244, 2.908, 14.21], [9.991, 2.781, 5.644], [5.69, 2.547, 11.813], [9.069, 2.975, 8.114], [4.818, 3.187, 17.38], [6.768, 6.92, 7.364], [9.789, 1.638, 8.671], [0.836, 6.633, 6.624], [1.687, 3.279, 12.765], [7.237, 9.408, 7.119], [3.95, 0.674, 12.499], [0.574, 2.011, 12.602], [2.956, 9.499, 16.834], [3.229, 7.18, 5.55], [1.272, 0.677, 5.29], [8.016, 7.006, 11.71], [8.395, 1.99, 11.954], [6.202, 8.6, 9.36], [0.741, 9.126, 20.604], [0.796, 7.594, 18.654], [8.65, 1.94, 20.682], [9.759, 5.532, 24.349], [1.702, 5.538, 24.388], [7.27, 3.79, 22.58], [2.151, 2.119, 19.005], [0.554, 0.282, 23.969], [6.936, 0.187, 19.284], [9.796, 3.782, 22.392], [1.703, 9.032, 24.388], [8.681, 3.819, 18.862], [4.504, 5.544, 24.33], [10.107, 0.358, 20.233], [3.134, 9.037, 22.854], [10.128, 3.851, 20.254], [2.072, 5.69, 18.563], [5.782, 9.508, 17.194], [4.505, 2.043, 24.332], [3.374, 7.308, 18.757], [9.796, 7.284, 22.392], [4.545, 7.289, 22.372], [0.699, 5.627, 20.203], [5.957, 2.161, 20.425], [8.387, 5.54, 22.876], [3.424, 8.958, 20.769], [8.386, 2.04, 22.876], [0.554, 7.285, 23.971], [7.272, 7.292, 22.581], [5.795, 0.292, 23.964], [4.504, 9.041, 24.328], [2.219, 9.042, 19.15], [0.556, 3.784, 23.971], [2.016, 0.284, 22.57], [4.544, 3.787, 22.376], [0.67, 2.065, 20.519], [8.655, 9.009, 17.332], [3.403, 5.495, 20.687], [5.796, 3.791, 23.963], [3.916, 10.592, 18.944], [8.707, 9.061, 20.515], [6.944, 5.542, 24.393], [3.354, 2.244, 20.61], [2.018, 3.787, 22.574], [9.759, 9.04, 24.348], [7.347, 8.759, 18.858], [5.984, 5.458, 20.567], [1.706, 2.033, 24.388], [0.252, 8.892, 16.115], [5.796, 7.292, 23.96], [6.167, 7.114, 18.704], [1.225, 0.312, 18.763], [4.754, 7.188, 20.252], [7.398, 5.474, 19.083], [7.296, 3.482, 13.813], [3.135, 2.036, 22.856], [6.946, 2.043, 24.398], [7.268, 0.293, 22.582], [4.736, 3.882, 20.293], [6.944, 9.043, 24.394], [3.134, 5.539, 22.856], [5.239, 0.202, 20.448], [2.015, 7.287, 22.569], [8.386, 9.042, 22.875], [9.263, 0.892, 18.24], [8.502, 0.491, 15.49], [1.567, 6.265, 16.718], [4.543, 0.29, 22.375], [9.764, 2.034, 24.345], [9.794, 0.28, 22.389], [10.085, 7.364, 20.331], [7.438, 2.116, 18.948], [6.526, 1.916, 15.238], [3.51, 1.999, 17.39], [3.954, 9.062, 14.294], [1.198, 9.415, 13.722], [2.238, 0.847, 14.449], [0.966, 4.71, 12.481], [8.085, 3.136, 16.21], [9.746, -0.004, 16.6], [9.943, 10.212, 11.937], [9.769, 5.21, 15.353], [8.087, 4.754, 15.385], [5.857, 1.662, 17.448], [6.378, 0.468, 13.553], [9.891, 7.09, 16.907], [7.554, 6.164, 14.159], [8.683, 5.52, 20.783], [2.19, 7.882, 15.189], [8.754, 7.02, 18.823], [4.408, 0.101, 17.049], [5.203, 9.693, 13.196], [0.662, 0.946, 16.009], [5.262, 3.643, 15.923], [6.514, 8.386, 13.499], [3.733, 4.155, 18.4], [6.085, 3.805, 18.517], [1.093, 3.759, 18.652]]}, "notes_on_the_results": {"known_limit": "Where our DFT code holds a lanthanide's 4f shell in the core, it uses pslibrary's PAW files with an added f projector. That projector was set by agreement with VASP, so a repeat in VASP isn't wholly independent. "}, "run_times": ["melt and quench of 2 cells with the learned potential PET-MAD, 64 runs (170 atoms): 2,266 to 6,085 s each on 4 vCPUs (AMD EPYC, Intel Xeon).", "r²SCAN relaxation in our DFT code, 127 runs (170 atoms): 151 to 2,371 s each on 16 vCPUs (AMD EPYC, Intel Xeon).", "HSE06 single point in our DFT code, 4 runs (170 atoms): 523 to 592 s each on 16 vCPUs (AMD EPYC)."]}